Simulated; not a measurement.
{"formula": "In3O3N", "space_group": "R-3m", "property": "infrared spectrum", "method": {"name": "r²SCAN, from the harmonic vibrations at Γ and the Born charges", "program": "dft", "known_error": "In our tests of r²SCAN on 200 measured infrared and Raman lines of 41 crystals, half of the frequencies were within 1.6% and nine in ten within 7%, soft ones worst, but no intensity was compared with a measurement."}, "notes": ["By symmetry, the optical modes are 4A1g + 5Eg, seen in Raman spectra alone; 6A2u + 8Eu, seen in infrared spectra alone; and 2A1u + A2g, seen in neither.", "Only a few kinds of bond are examined in naming a mode's motion, so it may also stretch others.", "The lines are at their harmonic, transverse frequencies. Stability away from Γ wasn't calculated. Intensities are areas, averaged over directions and for a mole of the formula as it's written. A relative one has the largest as 100, and is null where symmetry forbids the line. Brackets give the direction of the field that is absorbed. Only the main shares of the kinetic energy are given.", "The remaining notes are on the crystal's structure and ground state.", "The gap of an oxide of Zn, Cd, In or tetravalent Sn in r²SCAN is often half the real one."], "caution": "The crystal's structure or ground state is in some doubt; see the notes after the results.", "values": {"infrared_active_lines": 14, "strongest_line_cm-1": 313, "its_intensity_km_per_mol": 1682, "total_intensity_km_per_mol": 5235, "highest_polar_longitudinal_frequency_cm-1": 708, "lines": [{"frequency_cm-1": 75, "symmetry": "A1u", "relative_intensity": null, "raman_active": false, "kinetic_energy": "In 97%"}, {"frequency_cm-1": 95, "symmetry": "Eu (⊥ c)", "relative_intensity": 0, "raman_active": false, "kinetic_energy": "In 93%"}, {"frequency_cm-1": 124, "symmetry": "Eu (⊥ c)", "relative_intensity": 1, "raman_active": false, "kinetic_energy": "In 93%"}, {"frequency_cm-1": 132, "symmetry": "A2u (∥ c)", "relative_intensity": 0, "raman_active": false, "kinetic_energy": "In 92%"}, {"frequency_cm-1": 145, "symmetry": "Eg", "relative_intensity": null, "raman_active": true, "kinetic_energy": "In 93%"}, {"frequency_cm-1": 149, "symmetry": "A1g", "relative_intensity": null, "raman_active": true, "kinetic_energy": "In 92%"}, {"frequency_cm-1": 159, "symmetry": "Eu (⊥ c)", "relative_intensity": 3, "raman_active": false, "kinetic_energy": "In 96%"}, {"frequency_cm-1": 240, "symmetry": "Eu (⊥ c)", "relative_intensity": 0, "raman_active": false, "kinetic_energy": "In 99%"}, {"frequency_cm-1": 252, "symmetry": "A2u (∥ c)", "relative_intensity": 3, "raman_active": false, "kinetic_energy": "In 94%"}, {"frequency_cm-1": 284, "symmetry": "A2u (∥ c)", "relative_intensity": 3, "raman_active": false, "kinetic_energy": "In 96%"}, {"frequency_cm-1": 295, "symmetry": "A2g", "relative_intensity": null, "raman_active": false, "kinetic_energy": "O 100%", "motion": "stretches In–O"}, {"frequency_cm-1": 306, "symmetry": "Eg", "relative_intensity": null, "raman_active": true, "kinetic_energy": "O 84%, N 15%", "motion": "stretches In–O"}, {"frequency_cm-1": 310, "symmetry": "Eg", "relative_intensity": null, "raman_active": true, "kinetic_energy": "O 96%", "motion": "stretches In–O"}, {"frequency_cm-1": 313, "symmetry": "Eu (⊥ c)", "relative_intensity": 100, "raman_active": false, "kinetic_energy": "O 84%", "motion": "stretches In–O"}, {"frequency_cm-1": 323, "symmetry": "A1u", "relative_intensity": null, "raman_active": false, "kinetic_energy": "O 97%", "motion": "stretches In–O"}, {"frequency_cm-1": 332, "symmetry": "A2u (∥ c)", "relative_intensity": 66, "raman_active": false, "kinetic_energy": "O 76%, In 24%", "motion": "stretches In–O"}, {"frequency_cm-1": 393, "symmetry": "Eu (⊥ c)", "relative_intensity": 10, "raman_active": false, "kinetic_energy": "O 89%", "motion": "stretches In–O"}, {"frequency_cm-1": 424, "symmetry": "A1g", "relative_intensity": null, "raman_active": true, "kinetic_energy": "O 88%", "motion": "stretches In–O"}, {"frequency_cm-1": 440, "symmetry": "Eg", "relative_intensity": null, "raman_active": true, "kinetic_energy": "O 78%, N 16%", "motion": "stretches In–O"}, {"frequency_cm-1": 470, "symmetry": "Eu (⊥ c)", "relative_intensity": 77, "raman_active": false, "kinetic_energy": "O 92%", "motion": "stretches In–O"}, {"frequency_cm-1": 534, "symmetry": "A2u (∥ c)", "relative_intensity": 24, "raman_active": false, "kinetic_energy": "O 85%", "motion": "stretches In–O"}, {"frequency_cm-1": 549, "symmetry": "A1g", "relative_intensity": null, "raman_active": true, "kinetic_energy": "O 85%", "motion": "stretches In–O"}, {"frequency_cm-1": 549, "symmetry": "Eu (⊥ c)", "relative_intensity": 10, "raman_active": false, "kinetic_energy": "N 81%", "motion": "stretches In–N"}, {"frequency_cm-1": 552, "symmetry": "Eg", "relative_intensity": null, "raman_active": true, "kinetic_energy": "N 65%, O 34%", "motion": "stretches In–N and In–O"}, {"frequency_cm-1": 679, "symmetry": "A1g", "relative_intensity": null, "raman_active": true, "kinetic_energy": "N 75%, O 24%", "motion": "stretches In–N"}, {"frequency_cm-1": 679, "symmetry": "A2u (∥ c)", "relative_intensity": 12, "raman_active": false, "kinetic_energy": "N 83%", "motion": "stretches In–N"}]}, "structure": {"cell": {"a": 6.438, "c": 16.04}, "sites": [["In", "3a", 0, 0, 0], ["In", "6c", 0, 0, 0.3642], ["In", "9d", 0.5, 0, 0.5], ["O", "18h", 0.1578, 0.8422, 0.0815], ["N", "6c", 0, 0, 0.2333]], "relaxed_in": "r²SCAN", "starting_structure": "a calculated one from the Materials Project"}, "ground_state": {"method": "r²SCAN", "program": "dft", "energy_above_hull_meV_per_atom": 42, "magnetic_order": "none"}, "notes_on_the_results": {"notes": ["The Born charges, as means over directions and each element's atoms, are 3.19 for In, −2.41 for O and −2.33 for N. A line's dipole needn't follow from the mean Born charges, since their principal values run from −3.05 to −2.02 for O.", "The remaining notes are on the crystal's structure and ground state.", "Learned potentials relaxed some other structures of this formula and put them higher, and DFT didn't calculate them, so one may still be lower."]}, "run_times": {"this_property": ["r²SCAN DFPT Γ-point phonons, permittivity and Born charges with their ground state (14 atoms, 6×6×6 k-mesh, further k-points of its own for the field's response): 2.3 min on 16 vCPUs (Intel Xeon)."]}}